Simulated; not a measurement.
{"formula": "Sr2TeI2", "space_group": "P-3m1", "property": "spin–orbit splittings at the band edges", "method": {"name": "r²SCAN with spin–orbit coupling", "program": "dft", "known_error": "In our tests on 11 semiconductors with no atom heavier than tellurium, r²SCAN's split-off energies were typically 5% under the measured ones (in Carrier and Wei, arXiv:cond-mat/0403409), while its gaps are usually too narrow, and its spin splittings have had only one test against measurement (Sakano et al., arXiv:1205.3005)."}, "notes": ["The bands, and so the gap, were made self-consistent with spin–orbit coupling, with no atom moved.", "The crystal has an inversion, which with time reversal keeps every level twofold, so no band's spins are split.", "The remaining notes are on the crystal's structure and ground state.", "The gap in r²SCAN+rVV10 is typically 20 to 30% too narrow, by our tests.", "With spin–orbit coupling a gap in r²SCAN+rVV10 is usually too narrow, so it needn't be nearer the real one than the gap without."], "values": {"r²SCAN_gap_without_the_coupling_eV": 3.12, "r²SCAN_gap_with_the_coupling_eV": 2.85, "valence_top_at": "Γ", "conduction_bottom_at": "M", "valence_split_off_energy_eV": 0.8, "valence_spin_splitting_meV": 0, "valence_spin_splitting_coefficient_α_eV_Å": 0, "conduction_spin_splitting_meV": 0, "conduction_spin_splitting_coefficient_α_eV_Å": 0}, "structure": {"cell": {"a": 4.734, "c": 10.806}, "sites": [["Sr", "2d", "1/3", "2/3", 0.1782], ["Te", "1a", 0, 0, 0], ["I", "2d", "1/3", "2/3", 0.655]], "relaxed_in": "r²SCAN+rVV10", "starting_structure": "a calculated one from the Alexandria database"}, "ground_state": {"method": "r²SCAN+rVV10", "program": "dft", "energy_above_hull_meV_per_atom": 9, "magnetic_order": "none"}, "notes_on_the_results": {"notes": ["Without the coupling, the valence edge at Γ has three levels within 37 meV. With it, the second pair of levels there lies 18 meV lower than the first, and the third 808 meV lower. That fits one threefold level which the crystal field has split, with a split-off energy of 799 meV, though the levels' orbitals weren't examined.", "Without the coupling, the conduction edge isn't a threefold level that lies clear of the other bands, so it gets no split-off energy.", "The remaining notes are on the crystal's structure and ground state.", "The crystal's relaxation began in space group C2/m with 5 atoms in the primitive cell, and ended within 0.03 Å of the higher symmetry of space group P-3m1."]}, "run_times": {"this_property": ["r²SCAN single point, 2 runs (5 atoms): 7 s (50 k-points) and 8 s (192 k-points) on 4 vCPUs.", "r²SCAN single point with band energies, 2 runs (5 atoms, 50 k-points): 5 s (bands at 45 k-points) and 27 s (bands at 104 k-points) on 4 vCPUs.", "r²SCAN+SOC single point with band energies (5 atoms, 50 k-points, with a search for the band edges over many further k-points): 9 s on 16 vCPUs (Intel Xeon).", "Together these used 5.5 vCPU-minutes."]}}